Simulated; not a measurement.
{"formula": "C2H18N18", "space_group": "P-1", "property": "band gap", "method": {"name": "HSE06, without phonons or spin–orbit coupling, but for the values that name the coupling", "program": "dft", "known_error": ""}, "notes": ["HSE06's band edges were sought on its k-mesh, at points where the ground state's bands lie at or near their edges, and where its own levels pointed to a narrower gap. So a place that symmetry doesn't fix is usually taken from those bands, and is only rough.", "Coordinates of k are in the reciprocal axes of the conventional cell."], "caution": "The crystal's structure or ground state is in some doubt; see the notes after the results.", "structure": {"cell": {"a": 4.477, "b": 8.404, "c": 9.209, "alpha": 108.27, "beta": 94.35, "gamma": 104.18}, "sites": [["C", "2i", 0.2381, 0.0536, 0.3868], ["H", "2i", 0.0482, 0.4816, 0.34], ["H", "2i", 0.1125, 0.6847, 0.3414], ["H", "2i", 0.1565, 0.6183, 0.9407], ["H", "2i", 0.2495, 0.8136, 0.0769], ["H", "2i", 0.2422, 0.1539, 0.0006], ["H", "2i", 0.4411, 0.6273, 0.1598], ["H", "2i", 0.4182, 0.4333, 0.1911], ["H", "2i", 0.4298, 0.3671, 0.6565], ["H", "2i", 0.4751, 0.8441, 0.8719], ["N", "2i", 0.0246, 0.2454, 0.3663], ["N", "2i", 0.0413, 0.9805, 0.251], ["N", "2i", 0.0881, 0.8965, 0.7591], ["N", "2i", 0.0957, 0.5598, 0.2739], ["N", "2i", 0.2306, 0.218, 0.4597], ["N", "2i", 0.3365, 0.7147, 0.0182], ["N", "2i", 0.4081, 0.564, 0.2426], ["N", "2i", 0.4086, 0.9581, 0.4361], ["N", "2i", 0.4427, 0.23, 0.0745]], "relaxed_in": "r²SCAN+rVV10", "starting_structure": "a measured one from the Crystallography Open Database"}, "values": {"band_gap_eV": 3.37, "gap_type": "indirect, but nearly direct", "valence_top_at": "near k = (0.2, −0.45, 0.05)", "conduction_bottom_at": "zone-boundary point k = (0.5, −0.5, 0)", "least_direct_gap_eV": 3.39, "least_direct_gap_at": "zone-boundary point k = (0.5, −0.5, 0)", "band_gap_with_spin_orbit_eV": 3.37}, "ground_state": {"method": "r²SCAN+rVV10", "program": "dft", "energy_above_hull_meV_per_atom": 263, "band_gap_eV": 2.24, "magnetic_order": "none"}, "notes_on_the_results": {"notes": ["Spin–orbit coupling doesn't change the gap in r²SCAN on this structure, and so is taken not to change HSE06's.", "The remaining notes are on the crystal's structure and ground state.", "Its volume ends 6% smaller than in the measured structure from which it began. The calculation leaves out thermal and zero-point expansion.", "Learned potentials relaxed some other structures of this formula and put them higher, and DFT didn't calculate them, so one may still be lower."]}, "run_times": {"this_property": ["HSE06 single point with band energies (38 atoms, 40 k-points, bands at 7 k-points): 28 s on 16 vCPUs (AMD EPYC).", "r²SCAN single point, 2 runs (38 atoms): 6 s (36 k-points) and 13 s (144 k-points) on 16 vCPUs (AMD EPYC).", "r²SCAN single point with band energies, 3 runs (38 atoms, 36 k-points): from 6 s (bands at 15 k-points) to 12 s (bands at 137 k-points) on 16 vCPUs (AMD EPYC), summing to 28 s.", "r²SCAN+SOC single point with band energies (38 atoms, 36 k-points, with a search for the band edges over many further k-points): 16 s on 16 vCPUs (AMD EPYC).", "Together these used 24 vCPU-minutes.", "Of these, the runs added for a study of the band edges with spin–orbit coupling (methods run: r²SCAN, r²SCAN+SOC) used 17 vCPU-minutes.", "A calculation may also rest on runs that weren't added for it."]}}